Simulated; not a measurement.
{"formula": "Bi4MnTe7", "space_group": "C2/m", "property": "magnetic ordering temperature, exchange couplings and magnons", "method": {"name": "r²SCAN+rVV10 fit to collinear orders' energies, with a classical Monte Carlo", "program": "The DFT code and UppASD 6.0.2", "known_error": "On insulators in our tests, it came within a quarter of the measured ordering temperature for 8 of 17, and was mostly too high."}, "notes": ["These values belong to the calculated collinear order, which may well not be the real one, and another order would have others.", "The couplings are from the energies of collinear orders, with the relaxed crystal held. 10 runs were made, in cells of up to 24 atoms. The k-meshes have 24 to 40 points.", "The model leaves out anisotropy, which can hold a collinear order against a small gain.", "The Curie–Weiss temperature is much rougher than an ordering temperature, and can have the wrong sign where couplings compete.", "A coupling's neighbours are the number of such pairs that an atom of its first site has, on average.", "With the same couplings, quantum spins S would have mean-field and Curie–Weiss temperatures (S + 1)/S times as large as these classical ones.", "For Cr, Mn, Fe and Ni, r²SCAN's couplings are about 1.2 to 2.2 times too strong (judging by Alaei et al., arXiv:2504.15764). Classical spins order too low, which partly hides that in the temperature.", "The values leave out spin–orbit coupling.", "The remaining notes are on the crystal's structure and ground state.", "A non-collinear magnetic order, of which none was calculated, may be lower.", "The ground state's band edges weren't searched for again with spin–orbit coupling, so its gap with that may be too wide. The ground state's two gaps alone don't show whether spin–orbit coupling has inverted the bands.", "Without spin–orbit coupling, the gap in r²SCAN+rVV10 of a compound of Pb, Bi or Po can be far wider than the real one, as it is in PbTe and Bi₂Te₃.", "With spin–orbit coupling a gap in r²SCAN+rVV10 is usually too narrow, unless the bands are inverted, so it needn't be nearer the real one than the gap without.", "r²SCAN+rVV10 can choose the wrong magnetic order, or give one to a crystal that really has none."], "caution": "Some of these results are doubtful; see the notes after them.", "structure": {"cell": {"a": 14.332, "b": 4.37, "c": 13.321, "beta": 105.26}, "sites": [["Bi", "4i", 0.1246, 0, 0.4314], ["Bi", "4i", 0.323, 0, 0.1575], ["Mn", "2a", 0, 0, 0], ["Te", "2d", 0, 0.5, 0.5], ["Te", "4i", 0.0244, 0, 0.7993], ["Te", "4i", 0.26, 0, 0.6491], ["Te", "4i", 0.3515, 0, 0.9464]], "relaxed_in": "r²SCAN+rVV10", "starting_structure": "a guess, made by putting other elements into another crystal's structure, and relaxing or resizing it with learned potentials"}, "values": {"neel_temperature_K": null, "mean_field_temperature_K": null, "curie_weiss_temperature_K": -88, "model_keeps_the_order": false, "magnon_bandwidth_meV": null, "mean_spins_with_what_they_induce_μB": {"Mn": 5.0}, "chief_couplings": [{"pair": "Mn–Mn", "distance_Å": 4.37, "neighbours": 2, "spins": "parallel", "J_meV": -3.15}, {"pair": "Mn–Mn", "distance_Å": 7.49, "neighbours": 4, "spins": "opposed", "J_meV": -4.11}]}, "ground_state": {"method": "r²SCAN+rVV10", "program": "dft", "energy_above_hull_meV_per_atom": 40, "magnetic_order": "antiferromagnetic"}, "notes_on_the_results": {"notes": ["They are fitted to E = −Σ J e·e over pairs of unit vectors, so a positive J favours parallel spins. There are 3 couplings, out to 13.3 Å, which take in those of longer bonds. Of the couplings, 1 is too small to tell from none, and taken as none. The fit has no separate term for one bond within that reach, at 8.74 Å, so its coupling is either missing or taken in by others. The model lacks a coupling between spins two steps apart along a row of neighbours, at 8.7 Å, which no order in a merely doubled cell can show. The fit misses the energies by 0.28 meV per spin, where those energies span 17 meV per spin. So large a misfit could hide weak couplings that matter, so the results are rough.", "All of one atom's couplings add up to: Mn +10.1 meV. In such a sum each counts as positive where it favours this order. In the model, parallel spins lie 16 meV per spin above this order, with the structure held.", "Cooled in UppASD, the model ends in a spiral or canted state, 0.76 meV per spin below this order. That gain is 13.1% of the cooled state's energy. In that state the Mn–Mn pairs at 4.37 Å that are parallel in this order have a mean cosine of −0.14, and the Mn–Mn pairs at 7.49 Å that are opposed in this order have a mean cosine of −0.65.", "In a classical Monte Carlo (UppASD) the cooled state orders at 13 K, against 45 K in mean field. Since that state isn't the collinear order that was calculated, neither of its temperatures is given as a value. In one direction its order has next to no stiffness, since its layers or chains are hardly coupled or since couplings cancel, and a lone layer or chain of such spins never quite orders. So the Monte Carlo's figure is only an estimate: the temperature at which the order spreads across the finite sample that was simulated, or across one of its layers. Whether and where the real crystal orders would depend on its anisotropy and on quantum fluctuations, which are left out."]}, "run_times": {"this_property": ["r²SCAN+rVV10 single point, 10 runs (24 atoms, spin-polarised): from 15 s to 29 s (both of those: 24 k-points) on 16 vCPUs (AMD EPYC), summing to 3.5 min.", "UppASD, classical Heisenberg Monte Carlo temperature scan with the model's ground state (2 spins and 6 couplings per cell, supercells of some thousands of spins): 2.4 min on 16 vCPUs (AMD EPYC).", "Together these used 94 vCPU-minutes."]}}